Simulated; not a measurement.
{"formula": "NbNiIn", "space_group": "F-43m", "property": "Pockels effect", "method": {"name": "r²SCAN perturbation theory for χ⁽²⁾, the Raman tensors, the Born charges and the vibrations at Γ, in a clamped cell at 0 K and at low optical frequency", "program": "The DFT code, with our own scripts for combining those by Veithen, Gonze and Ghosez's formula", "known_error": "The error of these figures isn't known, since our tests against measurement counted no such run."}, "notes": ["A direction in square brackets is a lattice vector's.", "The remaining notes are on the crystal's structure and ground state.", "In an intermetallic compound, boride, carbide or silicide of a transition metal, the gap in r²SCAN can be too wide as well as too narrow."], "caution": "Some of these results are doubtful; see the notes after them.", "values": {"largest_r_pm_per_V": null, "largest_n3r_pm_per_V": null, "largest_n3r_over_the_permittivity_along_the_field_pm_per_V": null}, "structure": {"cell": {"a": 5.959}, "sites": [["Nb", "4a", 0, 0, 0], ["Ni", "4c", 0.25, 0.25, 0.25], ["In", "4b", 0.5, 0.5, 0.5]], "relaxed_in": "r²SCAN", "starting_structure": "a calculated one from the Alexandria database"}, "ground_state": {"method": "r²SCAN", "program": "dft", "energy_above_hull_meV_per_atom": 52, "magnetic_order": "none"}, "notes_on_the_results": {"notes": ["This run failed a check, so its figures are only in these notes, as calculated, and aren't given as values. In r²SCAN the gap is only 0.26 eV, under our limit of 0.3 eV, below which a response of third order may be far off. In r²SCAN the least direct gap is only 0.26 eV, under our limit of 0.7 eV, below which a response of third order depends strongly on the gap, and may not be converged. In r²SCAN the least direct gap is only 0.26 eV, under our limit of 0.3 eV, below which the response to a field may not be converged.", "The electrons' response keeps r²SCAN's own gap, which is about 0.3 eV on its k-mesh, though a mesh can miss the band edges. The cell is clamped, as above its acoustic resonances, so the part that a piezoelectric strain adds is left out.", "r in pm/V, with its electrons' and its ions' parts in brackets, and x, y and z along a, b and c: r₄₁ = +11.2 (+11.2, +0.02), and symmetry gives the rest.", "The largest coefficient for any polarisation of the light and direction of the field is 13.0 pm/V, for light polarised along [111] and a field along [111]. The clamped permittivity along that field is 40.9.", "Of that coefficient, taken as positive, the electrons give +13.0 pm/V and the ions +0.02. The ions' largest part comes from the vibration at 200 cm⁻¹ (+0.02 pm/V, with its kinetic energy 50% on Nb and 49% on In).", "The electrons' refractive index n at low frequency is 5.681. A field E changes the refractive index n by −n³rE/2.", "The product n³r reaches 2381 pm/V, for about the same light and field as r.", "The ratio of n³r to the clamped permittivity along the field reaches 58.2 pm/V, for about the same light and field as r."]}, "run_times": {"this_property": ["r²SCAN DFPT Raman tensors and χ⁽²⁾ with their ground state (3 atoms, 6×6×6 k-mesh, 10×10×10 k-mesh for the density and further k-points of its own for the field's response): 2.4 min on 16 vCPUs (AMD EPYC).", "r²SCAN DFPT Γ-point phonons, permittivity and Born charges with their ground state (3 atoms, 9×9×9 k-mesh, 14×14×14 k-mesh for the density and further k-points of its own for the field's response): 57 s on 4 vCPUs (Intel Xeon).", "Together these used 42 vCPU-minutes."]}}